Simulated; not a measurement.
{"formula": "VIr", "space_group": "Cmmm", "property": "relaxed structure and ground state", "method": {"name": "r²SCAN+D3", "program": "dft", "in_general": "The crystal is relaxed with density functional theory in a plane-wave PAW code, using r²SCAN+D3, with spin. That is r²SCAN, a meta-GGA functional, with the D3(BJ) correction for dispersion forces. DFT starts from a learned potential's guess (PET-MAD or PET-OMat) where that lies near the starting structure, and from the starting structure too where the guess goes far. A few collinear magnetic orders are tried wherever a moment survives, and the relaxation keeps the starting symmetry unless such an order lowers it. All this is at 0 K, for perfectly ordered crystals, without zero-point energy, spin–orbit coupling or a Hubbard U. D3 adds an attraction between pairs of atoms, whose strength goes by their elements and their numbers of neighbours. It is used with Becke–Johnson damping and without its three-body term. D4 has one, but its pair terms differ too, since they depend on charges and have other fitted numbers. In the binding between layers, chains or molecules, that difference outweighed the triples in about half of 38 crystals that we compared. For some elements the pairs' strength can change abruptly with the number of neighbours, which put steps of up to 75 meV per atom in the energies of their measured crystals as we scaled the cells. Such steps turned up with Cr, Mn, Fe, Co, Ni, Ge, Mo, Tc, Ru, Pd, In, Sn, W, Re, Tl and Pb, though seldom with some of them."}, "values": {"volume_Å3_per_atom": 13.39, "density_g_per_cm3": 15.08, "formation_energy_eV_per_atom": -0.606, "band_gap_eV": 0.0, "magnetic_order": "none"}, "structure": {"cell": {"a": 5.72, "b": 6.694, "c": 2.797}, "sites": [["V", "4g", 0.2029, 0, 0], ["Ir", "4j", 0, 0.2835, 0.5]], "relaxed_in": "r²SCAN+D3", "starting_structure": "a measured one from the Crystallography Open Database", "before_relaxation": {"space_group": "Cmmm", "cell": {"a": 5.791, "b": 6.756, "c": 2.796}, "sites": [["V", "4g", 0.22, 0, 0], ["Ir", "4j", 0, 0.28, 0.5]]}}, "measured": ["Measured at an unlisted temperature: a = 5.791 Å, b = 6.756 Å and c = 2.796 Å (Giessen and Grant, Acta Crystallographica 18, 1080, 1965; COD 2310206). The relaxed volume is 2.1% smaller. In the measured cell, the relaxed fractional coordinates put every atom within 0.10 Å of its measured place."], "notes_on_the_results": {"notes": ["Relaxed VIr: space group Cmmm, 4 atoms in the primitive cell, 13.39 Å³ per atom, 15.08 g/cm³", "Neighbours: V has 3 V (1 at 2.32 and 2 at 2.80 Å) and 8 Ir (4 at 2.63 and 4 at 2.64 Å). Ir has 8 V (4 at 2.63 and 4 at 2.64 Å) and 5 Ir (2 at 2.80 and 3 at 2.90 Å).", "Formation energy: −0.606 eV per atom, from bcc V (space group Im-3m) and fcc Ir (space group Fm-3m).", "Magnetism: no moments. No lower state came from starting with parallel or opposed spins.", "Band gap (r²SCAN+D3): none, so it is a metal. The density of states at the Fermi level, averaged over about 0.1 eV, is 0.44 per eV per atom."]}, "run_times": {"this_calculation": ["r²SCAN+D3 single point, 11 runs: from 4 s (4 atoms, 576 k-points, light settings) to 33 s (8 atoms, 288 k-points, spin-polarised, light settings) on 4 vCPUs (AMD EPYC), summing to 2.5 min.", "r²SCAN+D3 relaxation (4 atoms, 686 k-points, 7 steps): 17 s on 4 vCPUs (AMD EPYC).", "r²SCAN+D3 relaxation (4 atoms, 4,000 k-points, 6 steps): 18 s on 16 vCPUs (Intel Xeon).", "r²SCAN+D3 single point with band energies (4 atoms, 784 k-points, bands at 611 k-points): 14 s on 4 vCPUs (AMD EPYC).", "s-dftd3, D3 dispersion energies at several volumes (4 atoms): 1 s on 4 vCPUs (AMD EPYC).", "Together these used 17 vCPU-minutes."]}}